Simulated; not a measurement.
{"series": "H replaced by X (3.1 per nm², or 1/4 for each (1×1) cell of the unreconstructed face), on 4H-SiC(0001), with one H on each top Si atom", "what_changes": "the halogen X", "about": "These values are gathered from the members' own records, and the series may have further members that aren't given here. A pair of members is compared in the methods that have both. The methods disagree on it if two put it in opposite orders, each by more than any stated margin, and it's otherwise too close to tell if one is within that margin. Signs are counted likewise. A percentage is null where the mean size is within the margin. Agreement between methods doesn't show that they're right.", "quantities": [{"quantity": "the mean energy of H(surface) + HX(g) → X(surface) + H₂(g), in eV", "methods_and_checks": ["r²SCAN+rVV10, on the lowest structures that a search on learned potentials and DFT's relaxations found. A mean or a change counts from the starting surface. RPBE, rev-vdW-DF2 and HSE06 are single points on the r²SCAN+rVV10 structures and lattice, and of those only rev-vdW-DF2 has dispersion. The cell keeps the untreated lattice, so a modified layer can be strained. Energies have no zero-point, thermal or spin–orbit terms, and none is a barrier. Against measurements, r²SCAN+rVV10 overbound atoms on metals by a mean 12% of their bonds (28% for halogens), where RPBE erred by 5%, and its shifts of levels were off by 38%. Both missed our marks. No binding energy was checked on a semiconductor."], "members": [{"member": "F", "note": "The added atoms lie on the surface, and break none of its back bonds.", "r²SCAN+rVV10": -1.4, "RPBE": -1.11, "rev-vdW-DF2": -1.28, "HSE06": -1.16}, {"member": "Cl", "note": "The added atoms lie on the surface, and break none of its back bonds.", "r²SCAN+rVV10": -0.98, "RPBE": -0.61, "rev-vdW-DF2": -0.94, "HSE06": -0.72}, {"member": "Br", "note": "The added atoms lie on the surface, and break none of its back bonds.", "r²SCAN+rVV10": -0.95, "RPBE": -0.54, "rev-vdW-DF2": -0.91, "HSE06": -0.68}, {"member": "I", "note": "The added atoms lie on the surface, and break none of its back bonds.", "r²SCAN+rVV10": -0.85, "RPBE": -0.38, "rev-vdW-DF2": -0.82, "HSE06": -0.54}], "agreement": {"margin": 0.03, "all methods": {"on_each_member's_sign": {"agree": 4, "disagree": 0}, "on_each_pair's_order": {"agree": 5, "disagree": 0, "too_close_to_tell": 1}}, "RPBE against r²SCAN+rVV10": {"on_each_member's_sign": {"agree": 4, "disagree": 0}, "on_each_pair's_order": {"agree": 5, "disagree": 0, "too_close_to_tell": 1}, "mean_difference": 0.385, "mean_absolute_difference_as_percent_of_the_mean_size": 36.8, "mean_absolute_difference_in_changes_between_members_as_percent_of_their_mean_size": 34.5}, "rev-vdW-DF2 against r²SCAN+rVV10": {"on_each_member's_sign": {"agree": 4, "disagree": 0}, "on_each_pair's_order": {"agree": 5, "disagree": 0, "too_close_to_tell": 1}, "mean_difference": 0.0575, "mean_absolute_difference_as_percent_of_the_mean_size": 5.5, "mean_absolute_difference_in_changes_between_members_as_percent_of_their_mean_size": 16.1}, "HSE06 against r²SCAN+rVV10": {"on_each_member's_sign": {"agree": 4, "disagree": 0}, "on_each_pair's_order": {"agree": 5, "disagree": 0, "too_close_to_tell": 1}, "mean_difference": 0.27, "mean_absolute_difference_as_percent_of_the_mean_size": 25.8, "mean_absolute_difference_in_changes_between_members_as_percent_of_their_mean_size": 13.1}}}, {"quantity": "the rise of the vacuum level over the slab's inside, in eV", "methods_and_checks": ["r²SCAN+rVV10, on the lowest structures that a search on learned potentials and DFT's relaxations found. A mean or a change counts from the starting surface. RPBE, rev-vdW-DF2 and HSE06 are single points on the r²SCAN+rVV10 structures and lattice, and of those only rev-vdW-DF2 has dispersion. The cell keeps the untreated lattice, so a modified layer can be strained. Energies have no zero-point, thermal or spin–orbit terms, and none is a barrier. Against measurements, r²SCAN+rVV10 overbound atoms on metals by a mean 12% of their bonds (28% for halogens), where RPBE erred by 5%, and its shifts of levels were off by 38%. Both missed our marks. No binding energy was checked on a semiconductor."], "members": [{"member": "F", "r²SCAN+rVV10": 0.55, "RPBE": 0.53, "rev-vdW-DF2": 0.53, "HSE06": 0.6}, {"member": "Cl", "r²SCAN+rVV10": 0.41, "RPBE": 0.39, "rev-vdW-DF2": 0.39, "HSE06": 0.45}, {"member": "Br", "r²SCAN+rVV10": 0.36, "RPBE": 0.31, "rev-vdW-DF2": 0.31, "HSE06": 0.4}, {"member": "I", "r²SCAN+rVV10": 0.28, "RPBE": 0.23, "rev-vdW-DF2": 0.22, "HSE06": 0.31}], "agreement": {"margin": 0.03, "all methods": {"on_each_member's_sign": {"agree": 4, "disagree": 0}, "on_each_pair's_order": {"agree": 6, "disagree": 0}}, "RPBE against r²SCAN+rVV10": {"on_each_member's_sign": {"agree": 4, "disagree": 0}, "on_each_pair's_order": {"agree": 6, "disagree": 0}, "mean_difference": -0.035, "mean_absolute_difference_as_percent_of_the_mean_size": 8.7, "mean_absolute_difference_in_changes_between_members_as_percent_of_their_mean_size": 14.0}, "rev-vdW-DF2 against r²SCAN+rVV10": {"on_each_member's_sign": {"agree": 4, "disagree": 0}, "on_each_pair's_order": {"agree": 6, "disagree": 0}, "mean_difference": -0.0375, "mean_absolute_difference_as_percent_of_the_mean_size": 9.4, "mean_absolute_difference_in_changes_between_members_as_percent_of_their_mean_size": 17.4}, "HSE06 against r²SCAN+rVV10": {"on_each_member's_sign": {"agree": 4, "disagree": 0}, "on_each_pair's_order": {"agree": 6, "disagree": 0}, "mean_difference": 0.04, "mean_absolute_difference_as_percent_of_the_mean_size": 10.0, "mean_absolute_difference_in_changes_between_members_as_percent_of_their_mean_size": 7.0}}}, {"quantity": "the energy to take off SiX(g), in eV", "methods_and_checks": ["r²SCAN+rVV10. Each value is one local removal from the lowest structure that a search found, with ligands from within 5 Å. What stays behind was only relaxed, so a value is an upper bound, and can jump by several eV between members with the atom that was within reach and how well its hole heals. All the methods share those structures, so their agreement doesn't make such a jump a trend in etching. None has been checked against a measurement. RPBE, rev-vdW-DF2 and HSE06 are single points on the r²SCAN+rVV10 structures and lattice, and of those only rev-vdW-DF2 has dispersion. The cell keeps the untreated lattice, so a modified layer can be strained. Energies have no zero-point, thermal or spin–orbit terms, and none is a barrier."], "members": [{"member": "F", "note": "Bonds cut: 3 C–Si, 1 Si–H and 1 Si–F. It had none of its 1 ligand, and took 1 from other atoms.", "r²SCAN+rVV10": 8.63, "RPBE": 7.38, "rev-vdW-DF2": 8.16, "HSE06": 8.31}, {"member": "Cl", "note": "Bonds cut: 3 C–Si, 1 Si–H and 1 Si–Cl. It had none of its 1 ligand, and took 1 from other atoms.", "r²SCAN+rVV10": 8.42, "RPBE": 6.98, "rev-vdW-DF2": 8.03, "HSE06": 8.02}, {"member": "Br", "note": "Bonds cut: 3 C–Si, 1 Si–H and 1 Si–Br. It had none of its 1 ligand, and took 1 from other atoms.", "r²SCAN+rVV10": 8.33, "RPBE": 6.83, "rev-vdW-DF2": 7.95, "HSE06": 7.91}, {"member": "I", "note": "Bonds cut: 3 C–Si, 1 Si–H and 1 Si–I. It had none of its 1 ligand, and took 1 from other atoms.", "r²SCAN+rVV10": 8.22, "RPBE": 6.64, "rev-vdW-DF2": 7.87, "HSE06": 7.75}], "agreement": {"margin": 0.03, "all methods": {"on_each_member's_sign": {"agree": 4, "disagree": 0}, "on_each_pair's_order": {"agree": 6, "disagree": 0}}, "RPBE against r²SCAN+rVV10": {"on_each_member's_sign": {"agree": 4, "disagree": 0}, "on_each_pair's_order": {"agree": 6, "disagree": 0}, "mean_difference": -1.44, "mean_absolute_difference_as_percent_of_the_mean_size": 17.2, "mean_absolute_difference_in_changes_between_members_as_percent_of_their_mean_size": 79.5}, "rev-vdW-DF2 against r²SCAN+rVV10": {"on_each_member's_sign": {"agree": 4, "disagree": 0}, "on_each_pair's_order": {"agree": 6, "disagree": 0}, "mean_difference": -0.398, "mean_absolute_difference_as_percent_of_the_mean_size": 4.7, "mean_absolute_difference_in_changes_between_members_as_percent_of_their_mean_size": 28.0}, "HSE06 against r²SCAN+rVV10": {"on_each_member's_sign": {"agree": 4, "disagree": 0}, "on_each_pair's_order": {"agree": 6, "disagree": 0}, "mean_difference": -0.403, "mean_absolute_difference_as_percent_of_the_mean_size": 4.8, "mean_absolute_difference_in_changes_between_members_as_percent_of_their_mean_size": 35.6}}}]}